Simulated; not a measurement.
{"material": "amorphous SiO₂/largely crystalline HfO₂ with an oxide layer of 50% Ca and 50% Ce, at 10.9×10¹⁴ cations/cm²", "family": "thinner and thicker dipole layers between amorphous silica and largely crystalline hafnia", "design": {"dopant": "Ca", "codopant": "Ce", "share": 50, "cations": 12}, "added_cations_1e14_per_cm2": {"Ca": 5.44, "Ce": 5.44}, "method": "Learned potentials made this structure. NEP89 quenched the two films, and PET-MAD relaxed them, and then, with every mass set to 25 u, melted the middle of the stack at 5000 K, held it at 3200 K for 4.5 ps, cooled it to 1400 K in 9 ps and then to 100 K, and relaxed it. r²SCAN at 500 eV (PAW, Γ point, dipole correction) then relaxed it for up to 12 steps, towards 0.12 eV/Å. Atoms tagged 0 stayed where the potentials put them, and those tagged 2 moved as one body. The undoped stacks' and crystalline oxides' values were calculated beforehand in the DFT code, with the same PAW files. A threshold shift is the vacuum step of a blank, which is the same stack with a layer of HfO₂, less this stack's. The blank's layer has as many cations as this one. What HSE06 adds to the blank is taken from a blank with eight. No cell was tested for whether bonds still join the silica to the hafnia.", "check_against_measurements": "At this dose the method failed its check. With La, Al and Y, mean shifts from the blank were 0.37 V off, where predicting no shift gives 0.29, though the three came out in the measured order. From the stack with no layer, which wasn't the check's zero, they were 0.20 V off. The measured values were interpolated or scaled from other doses, and the other elements and quantities are unchecked at this one. No measured shift was compared for Ca. No measured shift was compared for Ce.", "limits": "There is no silicon channel, gate metal or fixed charge, and the layer was put at the interface by hand. The potentials have no explicit long-range electrostatics. PET-MAD's energies favour large dipoles more than r²SCAN's do, so it probably exaggerates differences between layers. The slab's free faces can set its gap. The melt's height is fixed by an assumed volume for each oxide, which the added thickness mostly repeats.", "note": "This is one small glass. Its step scatters from glass to glass by 0.6 to 1.2 V, depending on the layer, so only the mean of many is a prediction. A state's shares are as the DFT code divides it among the atoms, and another division would give other shares.", "zero_of_the_shifts": "The blank only adds HfO₂ to HfO₂, which should shift nothing, yet its vacuum step lies 0.41 ± 0.05 V from that of the stack with no layer, for an unknown cause. So the zero of these shifts is unsure by about that much, and those from the blank were mostly more negative than the measured ones.", "threshold_shift_of_all_cells_V": {"mean": -0.842, "standard_error": 0.06, "cells": 122, "mean_from_the_stack_with_no_layer": -0.416}, "r2SCAN": {"vacuum_step_hafnia_less_silica_eV": -0.697, "slab_gap_eV": 1.554, "highest_filled_state_shares": {"Si": 0.01, "O": 0.83, "Hf": 0.0, "Ce": 0.14, "Ca": 0.02}, "lowest_empty_state_shares": {"Si": 0.0, "O": 0.04, "Hf": 0.0, "Ce": 0.96, "Ca": 0.0}, "threshold_shift_V": -1.057, "largest_force_left_eV_per_angstrom": 0.27, "dopants": {"Ca": {"effective_coordination_number": 5.19, "oxygen_bond_angstrom": 2.387, "share_of_its_oxygens_on_Si": 0.62, "share_of_its_oxygens_on_Hf": 0.29}, "Ce": {"effective_coordination_number": 5.11, "oxygen_bond_angstrom": 2.217, "share_of_its_oxygens_on_Si": 0.27, "share_of_its_oxygens_on_Hf": 0.63}}, "Si_O_Si_bridges": 41, "oxygens_on_one_Si": 14, "O_O_bonds": 0}, "structure_from_the_learned_potentials": {"cell_angstrom": [10.5, 10.5, 30.0], "elements": "Si O O O O O O O O O Si O Si O O Si Si Si O O O O Si O O O O O Si O O Si O O O Si Si O O O O O O O O Si O Si O O Si Si Si O Si Si Si Si O O Si O O Si O O O Si O O Si O O O Hf Hf Hf O O Hf Hf O O O O Hf O O O Hf O O Hf O O O Hf O O Hf Hf Hf O Hf O O O O Hf O Hf O O O Hf Hf O O O O Hf O Hf O Hf O O O O Hf O O O O O O O Hf O O O O Hf Hf O O Ce O Ca O O Ca O O Ce Ca O O O O O Ce Ca O O O O Ce O O Ca Ce Ca Ce", "tags": "101111111000101100001001001001001111110001001000101111111000110011000111211211111111222211121212121221211221222221112122212122121222112111211222111111111111111111111111111111", "positions_angstrom": [[6.501, 3.301, 15.184], [1.604, 3.578, 8.513], [6.306, 0.382, 11.96], [8.959, 1.719, 9.458], [9.371, 6.707, 12.114], [7.992, 9.841, 9.846], [7.557, 8.511, 11.933], [1.222, 3.9, 15.731], [5.486, 9.073, 10.345], [5.848, 6.997, 8.875], [1.526, 3.075, 6.979], [8.261, 9.441, 5.248], [9.198, 2.394, 10.906], [1.726, 1.472, 6.914], [1.933, 3.468, 13.212], [2.251, 7.719, 13.576], [8.939, 3.014, 5.894], [4.393, 4.19, 6.921], [9.164, 0.213, 7.371], [5.529, 4.785, 5.863], [4.406, 2.642, 12.809], [5.599, 0.946, 6.077], [9.341, 0.075, 5.754], [0.316, 2.762, 10.841], [7.541, 5.536, 7.433], [2.897, 3.779, 6.316], [2.88, 3.119, 10.711], [0.413, 10.182, 5.492], [8.28, 0.438, 8.692], [3.602, 6.22, 10.492], [4.138, 5.215, 8.154], [7.196, 8.347, 5.88], [1.145, 5.151, 10.508], [8.504, 3.775, 11.358], [8.856, 1.326, 12.093], [1.394, 10.21, 12.12], [1.551, 9.244, 9.433], [1.373, 7.674, 9.888], [1.435, 9.415, 7.732], [3.192, 10.084, 5.844], [8.231, 4.339, 5.191], [2.387, 1.034, 12.338], [5.116, 2.912, 7.617], [6.744, 0.899, 8.407], [8.196, 6.85, 9.77], [7.1, 5.345, 5.873], [7.702, 2.66, 6.918], [7.386, 6.855, 8.376], [2.968, 9.832, 9.995], [7.171, 6.848, 5.193], [1.474, 3.608, 10.092], [4.339, 6.499, 9.053], [2.894, 2.599, 12.259], [6.714, 6.112, 12.007], [4.273, 9.196, 9.329], [7.942, 6.963, 11.415], [6.848, 9.692, 11.044], [1.708, 10.411, 6.476], [7.702, 8.119, 7.41], [9.097, 1.572, 5.103], [8.557, 1.691, 13.668], [1.104, 7.853, 14.706], [4.488, 10.1, 8.073], [6.295, 1.896, 7.215], [1.804, 6.567, 12.429], [0.689, 10.053, 10.597], [5.653, 8.899, 5.898], [4.717, 10.113, 6.464], [10.487, 3.394, 6.405], [0.298, 10.303, 13.261], [2.008, 6.503, 10.81], [3.641, 7.866, 8.59], [4.671, 5.965, 24.897], [1.148, 5.977, 21.226], [5.122, 5.851, 19.61], [6.11, 9.468, 23.37], [2.655, 0.444, 17.362], [5.576, 9.438, 14.417], [3.335, 5.832, 16.776], [7.823, 0.717, 20.759], [2.548, 7.681, 20.728], [9.635, 2.858, 14.057], [6.389, 2.447, 21.257], [6.358, 6.03, 21.21], [2.23, 5.967, 24.846], [0.86, 2.467, 23.365], [9.922, 9.466, 24.897], [4.995, 0.718, 23.079], [3.674, 5.93, 21.052], [5.184, 2.532, 19.641], [5.352, 2.274, 15.683], [10.244, 7.717, 23.082], [8.24, 7.48, 17.353], [4.996, 7.716, 23.084], [3.644, 9.508, 20.718], [10.246, 4.218, 23.081], [10.38, 2.525, 19.425], [2.23, 2.467, 24.838], [6.373, 9.385, 21.092], [8.776, 4.215, 24.474], [6.113, 2.466, 23.375], [7.841, 4.196, 20.771], [9.922, 5.966, 24.897], [7.811, 7.719, 20.805], [6.53, 0.913, 19.119], [4.995, 4.215, 23.083], [2.271, 0.714, 22.883], [2.825, 1.337, 15.665], [0.861, 5.967, 23.371], [2.23, 9.47, 24.844], [3.523, 4.214, 24.471], [7.48, 2.469, 24.853], [7.523, 4.212, 22.89], [3.906, 1.007, 18.967], [2.522, 4.197, 20.765], [10.389, 5.895, 19.52], [7.523, 0.722, 22.89], [1.191, 4.23, 19.249], [7.522, 7.716, 22.889], [4.67, 9.466, 24.894], [3.524, 0.715, 24.469], [8.854, 9.318, 17.371], [6.11, 5.965, 23.373], [9.848, 6.216, 17.425], [3.524, 7.715, 24.472], [7.48, 9.47, 24.844], [9.188, 0.81, 19.205], [2.273, 4.218, 22.885], [1.151, 2.445, 21.198], [8.775, 7.716, 24.473], [9.924, 2.465, 24.894], [10.244, 0.716, 23.079], [4.014, 7.507, 19.144], [5.842, 4.644, 14.577], [4.671, 2.464, 24.897], [3.708, 2.443, 21.067], [1.193, 9.469, 21.141], [2.539, 0.756, 20.783], [7.48, 5.968, 24.846], [9.183, 4.212, 19.159], [8.87, 9.482, 20.964], [2.273, 7.716, 22.888], [0.86, 9.467, 23.369], [8.776, 0.716, 24.473], [3.977, 9.442, 17.255], [9.654, 5.532, 14.524], [5.096, 0.65, 13.888], [1.385, 0.925, 19.098], [9.361, 8.726, 14.175], [3.972, 4.176, 19.236], [1.348, 7.46, 19.102], [0.967, 1.643, 14.527], [9.236, 7.633, 19.347], [8.925, 2.478, 20.989], [9.875, 4.173, 16.327], [8.23, 1.058, 17.021], [1.287, 9.516, 17.208], [7.07, 2.455, 13.788], [7.714, 3.329, 16.24], [8.916, 5.919, 21.035], [10.181, 2.277, 17.372], [10.301, 4.84, 12.85], [6.306, 3.968, 12.191], [8.565, 0.492, 14.729], [6.697, 7.399, 18.892], [6.443, 4.194, 19.29], [2.432, 8.998, 12.556], [5.164, 9.439, 19.128], [7.672, 7.486, 15.521], [3.579, 7.297, 14.368], [3.445, 3.847, 15.306], [10.416, 9.485, 19.12], [5.904, 7.03, 14.147], [2.479, 7.519, 16.7]]}, "structure_after_r2SCAN": {"cell_angstrom": [10.5, 10.5, 30.0], "elements": "Si O O O O O O O O O Si O Si O O Si Si Si O O O O Si O O O O O Si O O Si O O O Si Si O O O O O O O O Si O Si O O Si Si Si O Si Si Si Si O O Si O O Si O O O Si O O Si O O O Hf Hf Hf O O Hf Hf O O O O Hf O O O Hf O O Hf O O O Hf O O Hf Hf Hf O Hf O O O O Hf O Hf O O O Hf Hf O O O O Hf O Hf O Hf O O O O Hf O O O O O O O Hf O O O O Hf Hf O O Ce O Ca O O Ca O O Ce Ca O O O O O Ce Ca O O O O Ce O O Ca Ce Ca Ce", "tags": "101111111000101100001001001001001111110001001000101111111000110011000111211211111111222211121212121221211221222221112122212122121222112111211222111111111111111111111111111111", "positions_angstrom": [[6.639, 3.245, 15.083], [1.604, 3.578, 8.513], [6.355, 0.409, 11.864], [8.982, 1.739, 9.38], [9.453, 6.721, 12.06], [8.017, 9.821, 9.817], [7.585, 8.489, 11.894], [1.445, 4.202, 15.485], [5.503, 9.048, 10.328], [5.848, 6.997, 8.875], [1.526, 3.075, 6.979], [8.261, 9.441, 5.248], [9.284, 2.356, 10.831], [1.726, 1.472, 6.914], [1.953, 3.372, 13.049], [2.268, 7.587, 13.514], [8.939, 3.014, 5.894], [4.393, 4.19, 6.921], [9.164, 0.213, 7.371], [5.529, 4.785, 5.863], [4.482, 2.696, 12.764], [5.599, 0.946, 6.077], [9.341, 0.075, 5.754], [0.403, 2.659, 10.794], [7.541, 5.536, 7.433], [2.897, 3.779, 6.316], [2.971, 3.062, 10.62], [0.413, 10.182, 5.492], [8.28, 0.438, 8.692], [3.61, 6.223, 10.467], [4.138, 5.215, 8.154], [7.196, 8.347, 5.88], [1.17, 5.09, 10.464], [8.628, 3.751, 11.3], [8.906, 1.255, 11.956], [1.524, 10.173, 12.102], [1.556, 9.209, 9.42], [1.371, 7.624, 9.826], [1.435, 9.415, 7.732], [3.192, 10.084, 5.844], [8.231, 4.339, 5.191], [2.612, 0.934, 12.223], [5.116, 2.912, 7.617], [6.744, 0.899, 8.407], [8.248, 6.852, 9.728], [7.1, 5.345, 5.873], [7.702, 2.66, 6.918], [7.386, 6.855, 8.376], [2.98, 9.774, 9.993], [7.171, 6.848, 5.193], [1.537, 3.551, 10.081], [4.342, 6.504, 9.032], [2.995, 2.537, 12.168], [6.792, 6.068, 11.904], [4.291, 9.176, 9.314], [8.018, 6.956, 11.37], [6.872, 9.672, 11.009], [1.708, 10.411, 6.476], [7.702, 8.119, 7.41], [9.097, 1.572, 5.103], [8.614, 1.603, 13.526], [1.133, 7.704, 14.631], [4.488, 10.1, 8.073], [6.295, 1.896, 7.215], [1.803, 6.483, 12.356], [0.728, 10.0, 10.616], [5.653, 8.899, 5.898], [4.717, 10.113, 6.464], [10.487, 3.394, 6.405], [0.448, 10.363, 13.252], [2.007, 6.458, 10.747], [3.656, 7.861, 8.541], [4.827, 5.744, 24.421], [1.314, 5.757, 20.785], [5.154, 5.604, 18.862], [6.266, 9.247, 22.894], [2.857, 0.2, 16.982], [5.41, 9.299, 14.112], [4.209, 5.796, 16.848], [8.015, 0.526, 20.31], [2.734, 7.483, 20.304], [9.736, 2.713, 13.933], [6.551, 2.25, 20.767], [6.493, 5.818, 20.649], [2.386, 5.746, 24.37], [1.016, 2.246, 22.889], [10.078, 9.246, 24.421], [5.151, 0.497, 22.603], [3.825, 5.678, 20.434], [5.359, 2.313, 19.143], [5.446, 2.289, 15.628], [10.4, 7.496, 22.606], [8.407, 7.344, 16.956], [5.152, 7.495, 22.608], [3.829, 9.326, 20.34], [10.402, 3.997, 22.605], [10.577, 2.302, 19.005], [2.386, 2.246, 24.362], [6.532, 9.178, 20.646], [8.932, 3.994, 23.998], [6.269, 2.246, 22.899], [7.946, 4.008, 20.277], [10.078, 5.745, 24.421], [7.916, 7.473, 20.345], [6.741, 0.691, 18.644], [5.152, 3.995, 22.607], [2.427, 0.494, 22.407], [3.062, 1.116, 15.305], [1.017, 5.747, 22.895], [2.386, 9.25, 24.368], [3.68, 3.994, 23.995], [7.637, 2.249, 24.377], [7.68, 3.991, 22.414], [4.117, 0.752, 18.532], [2.69, 3.964, 20.284], [10.528, 5.69, 19.132], [7.679, 0.501, 22.414], [1.336, 4.035, 18.785], [7.678, 7.496, 22.413], [4.827, 9.245, 24.418], [3.68, 0.494, 23.992], [9.114, 9.15, 16.958], [6.266, 5.745, 22.897], [9.992, 6.083, 17.056], [3.681, 7.494, 23.996], [7.636, 9.249, 24.368], [9.396, 0.62, 18.785], [2.43, 3.997, 22.408], [1.317, 2.231, 20.733], [8.931, 7.495, 23.997], [10.08, 2.244, 24.418], [10.4, 0.495, 22.603], [4.147, 7.434, 18.763], [6.006, 4.603, 14.471], [4.827, 2.243, 24.421], [3.895, 2.228, 20.606], [1.354, 9.232, 20.68], [2.749, 0.543, 20.347], [7.637, 5.747, 24.37], [9.345, 3.988, 18.677], [9.011, 9.28, 20.511], [2.429, 7.495, 22.412], [1.016, 9.246, 22.893], [8.932, 0.495, 23.997], [4.18, 9.208, 16.811], [9.416, 5.305, 14.355], [5.134, 0.619, 13.789], [1.588, 0.706, 18.672], [9.459, 8.709, 13.989], [4.069, 3.851, 18.701], [1.536, 7.196, 18.676], [1.103, 1.669, 14.49], [9.388, 7.43, 18.96], [9.088, 2.301, 20.538], [10.022, 4.05, 16.135], [8.389, 0.884, 16.728], [1.56, 9.215, 16.912], [7.153, 2.415, 13.672], [7.873, 3.189, 16.105], [9.066, 5.684, 20.605], [10.515, 2.019, 16.891], [10.352, 4.786, 12.77], [6.407, 3.926, 12.103], [8.483, 0.346, 14.503], [6.842, 7.283, 18.396], [6.566, 3.985, 18.764], [2.481, 8.894, 12.538], [5.376, 9.248, 18.717], [7.768, 7.48, 15.167], [3.581, 7.017, 14.284], [3.708, 3.98, 15.125], [10.599, 9.263, 18.721], [5.968, 6.992, 13.954], [2.793, 7.289, 16.562]]}, "run_times": ["melt and quench of 2 cells with the learned potential PET-MAD, 64 runs (174 atoms): 2,897 to 6,172 s each on 4 vCPUs (AMD EPYC, Intel Xeon).", "r²SCAN relaxation, 128 runs (174 atoms): 492 to 6,508 s each on 16 vCPUs (AMD EPYC, Intel Xeon).", "HSE06 single point, 3 runs (174 atoms): 1,021 to 1,399 s each on 16 vCPUs (Intel Xeon)."]}